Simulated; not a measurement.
{"formula": "Ag2Sn3Te4", "space_group": "C2/m", "property": "refractive index and optical absorption", "method": {"name": "r²SCAN+rVV10 by independent particles, moved to HSE06's gap, without excitons, local fields, phonons or spin–orbit coupling", "program": "dft", "known_error": "In our tests on 54 crystals with direct gaps over 1.2 eV, it missed the refractive index measured below the gap by 3% on average, while Abbe numbers were about a quarter too high, and absorption near the edge was often only half the measured."}, "notes": ["If p, d or f levels of Te form a band edge, spin–orbit coupling mixes them, which can brighten a weak or forbidden transition, though not one that parity forbids, and can shrink the spread between polarisations.", "The onsets share the error of HSE06's gap. In our tests on 80 compounds of Cu or Ag, HSE06 missed the measured gap by 0.35 eV on average, and was usually too narrow.", "Coordinates of k are in the reciprocal axes of the conventional cell.", "The remaining notes are on the crystal's structure and ground state.", "r²SCAN+rVV10 puts Cu's and Ag's filled d levels too high, so such a compound's gap is typically 0.6 to 1.1 eV too narrow, and can close."], "caution": "Some of these results are doubtful; see the notes after them.", "structure": {"cell": {"a": 14.663, "b": 4.528, "c": 9.91, "beta": 127.74}, "sites": [["Ag", "4i", 0.3107, 0, 0.6074], ["Sn", "2a", 0, 0, 0], ["Sn", "4i", 0.3753, 0, 0.2546], ["Te", "4i", 0.0629, 0, 0.3665], ["Te", "4i", 0.3181, 0, 0.9083]], "relaxed_in": "r²SCAN+rVV10", "starting_structure": "a calculated one from the Alexandria database"}, "values": {"refractive_index_at_long_wavelengths": 5.04, "electronic_permittivity": 25.4, "refractive_index_at_589_nm": 4.73, "refractive_index_at_589_nm_by_polarisation": {"along b": 4.68, "at 8° from a": 4.74, "nearly perpendicular to the ab plane": 4.99}, "birefringence_at_long_wavelengths": 0.94, "birefringence_at_589_nm": 0.304, "abbe_number": null, "onset_of_direct_absorption_at_1_per_μm_eV": 0.89, "onset_above_band_gap_eV": 0.49, "onset_of_direct_absorption_at_10_per_μm_eV": 1.21, "direct_absorption_at_589_nm_per_μm": 78, "efficiency_of_an_ideal_solar_cell_0.5_μm_thick_by_direct_absorption_percent": 7.4}, "ground_state": {"method": "r²SCAN+rVV10", "program": "dft", "energy_above_hull_meV_per_atom": 41, "magnetic_order": "none"}, "notes_on_the_results": {"notes": ["Every transition is moved up by 0.20 eV, which makes the least direct gap 0.70 eV, as in HSE06. The band gap in HSE06 is 0.40 eV, and without phonons nothing is absorbed between the two.", "The transition across r²SCAN+rVV10's least direct gap, at the zone-boundary point k = (1, 0, −0.5), is forbidden or nearly so: its Kane energy 2|p|²/m is under 0.01 eV. The first transition at that point whose mean Kane energy is 1 eV or more lies 0.09 eV higher.", "Some polarisation reaches 1 per μm at 0.87 eV, and at 1.00 eV all of them do, a spread of 0.13 eV. The first polarisation lies along b and the last at 6° from a, 90° apart.", "Up to 8 eV, the mean ε₂, smoothed, has a peak of 41 at 1.8 eV.", "Light of 589 nm lies above the direct gap, so the index there is the real part of a complex one, which we haven't tested and which can change fast with the wavelength. The mean index doesn't rise from 656 nm to 486, where it is 5.39 and 3.89, so it has no Abbe number.", "Sunlight (AM1.5G) offers 67.0 mA/cm² above the band gap of 0.40 eV, of which a film 500 nm thick on a mirror, with no reflection at its front, absorbs 53.4 by direct transitions. With only the radiative loss of a perfect absorber with that gap, a film's efficiency would be 7.4%.", "Spin–orbit coupling, which is left out, narrows the least direct gap by 0.07 eV, and may move the onsets by as much."]}, "run_times": {"this_property": ["HSE06 single point with band energies, 2 runs (9 atoms, 72 k-points): 51 s (bands at 7 k-points) and 55 s (bands at 10 k-points) on 16 vCPUs (AMD EPYC).", "HSE06 single point (9 atoms, 72 k-points): 3.5 min on 16 vCPUs (AMD EPYC).", "r²SCAN+rVV10 single point with independent-particle optics, 2 runs (9 atoms, 135 k-points): 33 s (1 k-point for the optics, 13 empty bands) and 9.6 min (47 empty bands) on 4 vCPUs (AMD EPYC).", "Together these used 2.1 vCPU-hours."]}}